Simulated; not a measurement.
{"material": "amorphous SiO₂/largely crystalline HfO₂ with an oxide layer of 50% Ga and 50% In", "family": "dipole layers between amorphous silica and largely crystalline hafnia", "design": {"dopant": "Ga", "codopant": "In", "share": 50}, "added_cations_1e14_per_cm2": {"Ga": 3.63, "In": 3.63}, "method": "Learned potentials made this structure. NEP89 quenched the two films, and PET-MAD relaxed them, and then, with every mass set to 25 u, melted the middle of the stack at 5000 K, held it at 3200 K for 4.5 ps, cooled it to 1400 K in 9 ps and then to 100 K, and relaxed it. r²SCAN at 500 eV (PAW, Γ point, dipole correction) then relaxed it for up to 12 steps, towards 0.12 eV/Å. Atoms tagged 0 stayed where the potentials put them, and those tagged 2 moved as one body. The undoped stacks' and crystalline oxides' values were calculated beforehand in the DFT code, with the same PAW files. A threshold shift is the vacuum step of a blank, which is the same stack with a layer of HfO₂, less this stack's.", "check_against_measurements": "This method missed its check: for six elements, differences between mean shifts were 0.32 V off, where 0.25 was allowed and predicting no change gives 0.44. That supports a large change's direction, and not its size. The other quantities are unchecked. No measured shift was compared for Ga. No measured shift was compared for In.", "limits": "There is no silicon channel, gate metal or fixed charge, and the layer was put at the interface by hand. The potentials have no explicit long-range electrostatics. PET-MAD's energies favour large dipoles more than r²SCAN's do, so it probably exaggerates differences between layers. The slab's free faces can set its gap. The melt's height is fixed by an assumed volume for each oxide, which the added thickness mostly repeats.", "note": "This is one small glass. Its step scatters from glass to glass by 0.6 to 1.2 V, depending on the layer, so only the mean of many is a prediction. A state's shares are as the DFT code divides it among the atoms, and another division would give other shares.", "zero_of_the_shifts": "The blank only adds HfO₂ to HfO₂, which should shift nothing, yet its vacuum step lies 0.26 ± 0.05 V from that of the stack with no layer, for an unknown cause. So the zero of these shifts is unsure by about that much, and those from the blank were mostly more negative than the measured ones. This layer's mean shift is negative from the blank and positive from the stack with no layer, so the calculation doesn't show which way it moves a threshold.", "threshold_shift_of_all_cells_V": {"mean": -0.091, "standard_error": 0.069, "cells": 128, "mean_from_the_stack_with_no_layer": 0.173}, "r2SCAN": {"vacuum_step_hafnia_less_silica_eV": -1.148, "slab_gap_eV": 2.769, "highest_filled_state_shares": {"O": 0.95, "Si": 0.0, "Hf": 0.01, "In": 0.03, "Ga": 0.0}, "lowest_empty_state_shares": {"O": 0.53, "Si": 0.02, "Hf": 0.04, "In": 0.36, "Ga": 0.06}, "threshold_shift_V": -0.46, "largest_force_left_eV_per_angstrom": 0.209, "dopants": {"Ga": {"effective_coordination_number": 3.76, "oxygen_bond_angstrom": 1.85, "share_of_its_oxygens_on_Si": 0.29, "share_of_its_oxygens_on_Hf": 0.5}, "In": {"effective_coordination_number": 4.61, "oxygen_bond_angstrom": 2.141, "share_of_its_oxygens_on_Si": 0.29, "share_of_its_oxygens_on_Hf": 0.53}}, "Si_O_Si_bridges": 45, "oxygens_on_one_Si": 6, "O_O_bonds": 0}, "structure_from_the_learned_potentials": {"cell_angstrom": [10.5, 10.5, 29.0], "elements": "O O O Si O Si O Si O O O Si Si O Si O Si O O Si O O O Si Si O O O Si Si O Si O Si O Si O Si O Si O O Si O Si O O O O Si O O O O O O O O O O Si O Si O Si O O O O O Si O Hf Hf O Hf O O O O O O Hf O Hf Hf O Hf O Hf O O O O O Hf Hf Hf O O Hf O Hf O O O O Hf Hf O O O Hf O O O Hf O O Hf O O O Hf O O O O O O Hf O Hf O O O Hf O O Hf O O Hf O O O In Ga O In O Ga In O O O O O Ga In O O O Ga", "tags": "11101001101000111110100100000011100101010110010010110101001111001000111022211212212212111122111211121212112121212212112221222121211121221212122111111111111111111111", "positions_angstrom": [[2.593, 5.716, 10.071], [3.381, 1.17, 12.208], [1.833, 4.477, 12.361], [3.048, 6.274, 8.623], [5.9, 6.163, 10.141], [3.704, 4.766, 6.158], [3.866, 1.414, 7.668], [3.016, 1.049, 10.642], [0.415, 6.482, 14.173], [5.513, 8.206, 5.543], [6.707, 4.984, 12.333], [8.765, 9.824, 6.476], [5.03, 0.634, 8.485], [2.208, 0.648, 5.719], [0.894, 7.753, 13.198], [3.587, 0.573, 14.727], [5.649, 7.434, 9.156], [9.32, 4.999, 12.577], [8.421, 1.47, 10.016], [8.962, 6.721, 6.667], [5.438, 10.093, 12.597], [8.94, 5.704, 7.947], [10.147, 10.12, 5.631], [2.638, 5.703, 11.695], [7.987, 1.631, 8.462], [7.657, 6.452, 5.696], [0.04, 3.918, 9.104], [5.44, 9.821, 7.594], [5.764, 9.775, 5.986], [8.961, 4.293, 8.743], [1.444, 9.038, 13.927], [4.492, 0.754, 13.323], [0.347, 1.386, 8.963], [3.611, 1.467, 6.068], [2.461, 5.691, 5.555], [6.226, 8.949, 11.703], [8.666, 0.412, 7.666], [9.078, 1.753, 11.465], [1.766, 6.825, 7.802], [0.706, 10.326, 9.227], [6.324, 6.992, 7.74], [8.193, 4.436, 10.171], [5.661, 6.057, 11.733], [6.371, 1.542, 8.535], [6.106, 6.777, 6.135], [7.814, 9.138, 11.648], [8.414, 3.063, 7.813], [5.112, 5.533, 5.732], [4.419, 0.58, 9.963], [1.471, 6.856, 6.193], [5.929, 8.759, 10.08], [10.02, 9.496, 9.988], [4.819, 0.511, 5.391], [5.85, 7.526, 12.405], [8.879, 8.308, 7.072], [4.197, 5.541, 12.142], [3.632, 4.993, 7.778], [3.628, 3.132, 5.745], [10.129, 8.218, 12.29], [10.485, 2.567, 11.307], [9.396, 9.408, 11.513], [1.944, 7.642, 16.416], [1.202, 9.896, 6.138], [1.726, 8.403, 5.658], [8.107, 4.318, 11.809], [1.096, 9.805, 7.742], [4.09, 7.516, 8.821], [7.354, 10.024, 5.659], [6.168, 3.712, 15.972], [1.96, 10.36, 10.274], [0.747, 2.675, 9.868], [10.402, 6.494, 5.925], [4.157, 9.391, 23.175], [9.414, 9.386, 23.187], [5.304, 0.638, 23.609], [3.255, 9.453, 19.442], [1.75, 4.177, 19.969], [0.378, 2.386, 21.79], [9.776, 2.538, 17.636], [5.629, 5.89, 21.79], [5.3, 4.141, 23.604], [4.303, 7.602, 19.603], [4.153, 5.888, 23.174], [8.16, 2.386, 21.604], [5.884, 0.51, 18.127], [1.495, 0.638, 22.072], [7.034, 4.167, 19.949], [0.663, 7.688, 18.096], [4.353, 4.063, 19.795], [8.344, 5.937, 19.457], [0.38, 9.388, 21.792], [8.155, 5.89, 21.603], [1.792, 0.644, 19.924], [9.559, 0.698, 19.559], [1.984, 5.631, 17.905], [1.49, 7.637, 22.068], [5.823, 4.073, 18.26], [3.184, 2.38, 19.476], [4.353, 0.706, 19.598], [2.864, 0.643, 23.547], [0.566, 0.698, 18.173], [0.057, 7.633, 23.602], [3.244, 5.799, 19.535], [5.299, 7.639, 23.605], [7.024, 7.594, 19.91], [7.087, 0.576, 19.932], [8.118, 0.639, 23.565], [5.7, 7.634, 18.078], [4.154, 2.388, 23.177], [5.879, 0.919, 16.196], [2.903, 5.885, 21.585], [3.741, 4.798, 15.333], [1.491, 4.136, 22.07], [2.908, 9.399, 21.587], [1.749, 2.485, 18.049], [5.635, 9.391, 21.795], [8.409, 2.381, 19.495], [7.009, 2.367, 18.126], [2.86, 4.14, 23.543], [9.412, 2.384, 23.187], [0.375, 5.885, 21.787], [7.045, 5.842, 17.906], [8.114, 7.639, 23.56], [6.745, 4.139, 22.086], [0.057, 4.135, 23.604], [8.544, 1.827, 14.828], [2.907, 2.386, 21.586], [10.006, 9.337, 17.914], [2.861, 7.64, 23.537], [9.576, 7.53, 19.578], [8.482, 9.335, 19.444], [9.55, 4.196, 19.605], [9.409, 5.884, 23.186], [7.122, 9.292, 17.968], [8.114, 4.138, 23.56], [8.164, 9.396, 21.604], [0.563, 4.146, 18.29], [0.061, 0.635, 23.607], [1.784, 7.684, 19.779], [6.749, 0.64, 22.089], [2.017, 9.734, 17.832], [5.634, 2.388, 21.796], [6.744, 7.639, 22.087], [4.615, 9.382, 17.898], [4.38, 2.565, 17.738], [2.035, 7.106, 12.23], [5.832, 5.648, 15.189], [10.015, 2.215, 15.715], [8.037, 2.734, 12.213], [2.169, 9.744, 15.641], [5.4, 2.05, 13.825], [0.401, 4.697, 13.394], [9.353, 5.802, 15.515], [9.951, 5.937, 17.545], [4.533, 5.714, 17.936], [2.352, 2.475, 10.139], [7.626, 6.477, 14.904], [4.879, 7.283, 16.111], [6.85, 2.058, 15.172], [4.19, 2.647, 15.636], [0.032, 3.974, 15.13], [9.514, 0.385, 12.192], [0.73, 0.864, 16.079], [3.234, 6.269, 16.408]]}, "structure_after_r2SCAN": {"cell_angstrom": [10.5, 10.5, 29.0], "elements": "O O O Si O Si O Si O O O Si Si O Si O Si O O Si O O O Si Si O O O Si Si O Si O Si O Si O Si O Si O O Si O Si O O O O Si O O O O O O O O O O Si O Si O Si O O O O O Si O Hf Hf O Hf O O O O O O Hf O Hf Hf O Hf O Hf O O O O O Hf Hf Hf O O Hf O Hf O O O O Hf Hf O O O Hf O O O Hf O O Hf O O O Hf O O O O O O Hf O Hf O O O Hf O O Hf O O Hf O O O In Ga O In O Ga In O O O O O Ga In O O O Ga", "tags": "11101001101000111110100100000011100101010110010010110101001111001000111022211212212212111122111211121212112121212212112221222121211121221212122111111111111111111111", "positions_angstrom": [[2.584, 5.678, 10.033], [3.554, 1.164, 12.187], [1.884, 4.443, 12.281], [3.048, 6.274, 8.623], [5.965, 6.132, 10.086], [3.704, 4.766, 6.158], [3.866, 1.414, 7.668], [3.046, 1.052, 10.657], [0.609, 6.554, 14.083], [5.513, 8.206, 5.543], [6.827, 5.047, 12.372], [8.765, 9.824, 6.476], [5.03, 0.634, 8.485], [2.208, 0.648, 5.719], [1.094, 7.777, 13.079], [4.167, 0.54, 14.61], [5.655, 7.418, 9.134], [9.424, 4.921, 12.59], [8.422, 1.478, 10.01], [8.962, 6.721, 6.667], [5.718, 10.106, 12.424], [8.94, 5.704, 7.947], [10.147, 10.12, 5.631], [2.73, 5.637, 11.637], [7.987, 1.631, 8.462], [7.657, 6.452, 5.696], [0.04, 3.918, 9.104], [5.44, 9.821, 7.594], [5.764, 9.775, 5.986], [8.961, 4.293, 8.743], [1.602, 9.142, 13.68], [4.838, 0.798, 13.138], [0.385, 1.404, 8.927], [3.611, 1.467, 6.068], [2.461, 5.691, 5.555], [6.36, 8.851, 11.623], [8.666, 0.412, 7.666], [9.094, 1.69, 11.462], [1.766, 6.825, 7.802], [0.737, 10.347, 9.213], [6.324, 6.992, 7.74], [8.214, 4.437, 10.184], [5.706, 6.006, 11.66], [6.371, 1.542, 8.535], [6.106, 6.777, 6.135], [7.953, 8.795, 11.555], [8.414, 3.063, 7.813], [5.112, 5.533, 5.732], [4.415, 0.538, 9.944], [1.471, 6.856, 6.193], [5.99, 8.733, 10.025], [10.037, 9.502, 9.904], [4.819, 0.511, 5.391], [5.829, 7.477, 12.35], [8.879, 8.308, 7.072], [4.291, 5.378, 12.003], [3.632, 4.993, 7.778], [3.628, 3.132, 5.745], [10.351, 8.155, 12.11], [10.502, 2.484, 11.296], [9.476, 9.296, 11.429], [2.539, 7.644, 15.919], [1.202, 9.896, 6.138], [1.726, 8.403, 5.658], [8.206, 4.303, 11.809], [1.096, 9.805, 7.742], [4.09, 7.516, 8.821], [7.354, 10.024, 5.659], [6.944, 3.764, 15.494], [1.955, 10.387, 10.308], [0.764, 2.672, 9.863], [10.402, 6.494, 5.925], [5.149, 9.396, 22.741], [10.406, 9.392, 22.753], [6.296, 0.643, 23.175], [4.201, 9.48, 19.009], [2.759, 4.181, 19.518], [1.37, 2.391, 21.356], [10.711, 2.524, 17.382], [6.622, 5.895, 21.356], [6.292, 4.146, 23.17], [5.27, 7.684, 19.157], [5.145, 5.893, 22.74], [9.152, 2.392, 21.17], [6.806, 0.559, 17.638], [2.487, 0.643, 21.638], [8.038, 4.158, 19.521], [1.558, 7.789, 17.783], [5.353, 4.034, 19.369], [9.413, 5.939, 19.072], [1.373, 9.393, 21.358], [9.147, 5.895, 21.169], [2.76, 0.686, 19.497], [10.516, 0.696, 19.233], [3.098, 5.622, 17.482], [2.482, 7.642, 21.634], [6.856, 4.049, 17.829], [4.146, 2.398, 19.045], [5.309, 0.717, 19.161], [3.856, 0.648, 23.114], [1.47, 0.722, 17.824], [1.049, 7.638, 23.168], [4.337, 5.811, 19.113], [6.292, 7.644, 23.172], [7.979, 7.553, 19.397], [8.027, 0.59, 19.485], [9.11, 0.644, 23.132], [6.598, 7.732, 17.573], [5.146, 2.393, 22.743], [6.741, 0.914, 15.706], [3.895, 5.89, 21.152], [4.432, 4.819, 14.97], [2.483, 4.141, 21.636], [3.901, 9.404, 21.153], [2.742, 2.501, 17.549], [6.627, 9.396, 21.361], [9.376, 2.394, 19.082], [8.031, 2.344, 17.636], [3.852, 4.145, 23.109], [10.404, 2.389, 22.753], [1.367, 5.89, 21.353], [8.338, 5.623, 17.373], [9.107, 7.644, 23.126], [7.737, 4.144, 21.652], [1.049, 4.14, 23.171], [9.287, 1.896, 14.421], [3.899, 2.391, 21.152], [10.863, 9.391, 17.524], [3.853, 7.645, 23.104], [10.538, 7.625, 19.262], [9.368, 9.37, 19.016], [10.581, 4.194, 19.25], [10.401, 5.89, 22.752], [8.035, 9.335, 17.499], [9.106, 4.143, 23.126], [9.156, 9.401, 21.17], [1.55, 4.175, 17.877], [1.053, 0.64, 23.173], [2.766, 7.694, 19.389], [7.741, 0.645, 21.656], [2.86, 9.672, 17.454], [6.626, 2.394, 21.362], [7.736, 7.644, 21.653], [5.519, 9.427, 17.429], [5.392, 2.537, 17.352], [2.285, 7.082, 12.201], [6.461, 5.694, 14.72], [10.663, 2.224, 15.47], [8.05, 2.712, 12.201], [2.687, 9.729, 15.238], [5.776, 2.107, 13.494], [0.539, 4.776, 13.39], [9.687, 5.881, 15.647], [10.986, 5.998, 17.346], [5.817, 5.773, 17.695], [2.37, 2.476, 10.162], [8.139, 6.787, 14.815], [5.462, 7.282, 15.755], [7.55, 2.131, 14.65], [4.878, 2.738, 15.353], [0.485, 4.082, 15.139], [9.408, 0.267, 12.132], [1.41, 0.892, 15.749], [3.849, 6.351, 15.876]]}, "run_times": ["melt and quench of 2 cells with the learned potential PET-MAD, 64 runs (164 atoms): 2,065 to 4,685 s each on 4 vCPUs (AMD EPYC, Intel Xeon).", "r²SCAN relaxation, 128 runs (164 atoms): 97 to 764 s each on 16 vCPUs (AMD EPYC, Intel Xeon).", "HSE06 single point, 4 runs (164 atoms): 404 to 773 s each on 16 vCPUs (AMD EPYC, Intel Xeon)."]}